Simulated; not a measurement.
{"formula": "CeMg12", "space_group": "I4/mmm", "property": "magnetic ground state among collinear orders", "method": {"name": "r²SCAN", "program": "dft", "known_error": "On compounds of Ce, Yb and the actinides in our tests, it told rightly whether a magnet has a net moment or is an antiferromagnet in 29 of 41, and gave moments to 30 of 43 that have no magnetic order."}, "notes": ["The moments are spins alone, and a site's is that within a sphere whose radius is about 0.4 of its atom's shortest bond.", "r²SCAN leaves the 4f electron of trivalent Ce at the Fermi level, which can make an insulator a metal. A partly filled 4f shell has several states in r²SCAN, and a calculation can end in one that is up to 0.1 eV per atom above the lowest.", "r²SCAN can give a metal moments that are too large, or that the real one lacks, and can choose the wrong order.", "The moment on Ce is the spin alone, without the orbital moment, which opposes the spin and is usually larger."], "caution": "Some of these results are doubtful; see the notes after them.", "structure": {"cell": {"a": 10.303, "c": 5.894}, "sites": [["Ce", "2a", 0, 0, 0], ["Mg", "8f", 0.25, 0.25, 0.25], ["Mg", "8i", 0.3524, 0, 0], ["Mg", "8j", 0.2862, 0.5, 0]], "relaxed_in": "r²SCAN", "starting_structure": "a calculated one from the Materials Project"}, "values": {"magnetic_order": "antiferromagnetic", "kind_of_order_is_decided_in_this_method": false, "net_moment_μB_per_formula_unit": 0.0, "site_moments_μB": {"Ce": [1.14, -1.14]}, "list_of_orders": [{"order": "the ground state's order (spins opposed in none of the Ce–Ce pairs at 5.89 Å and half at 7.86 Å)", "energy_meV_per_magnetic_atom": -0.6}, {"order": "spins opposed in none of the Ce–Ce pairs at 5.89 Å and all at 7.86 Å", "energy_meV_per_magnetic_atom": -0.2}, {"order": "parallel spins", "energy_meV_per_magnetic_atom": 0}, {"order": "spins opposed in all of the Ce–Ce pairs at 5.89 Å and half at 7.86 Å", "energy_meV_per_magnetic_atom": 4.0}]}, "ground_state": {"method": "r²SCAN", "program": "dft", "energy_above_hull_meV_per_atom": 0}, "notes_on_the_results": {"notes": ["By their coarse meshes of k-points, the list's energies can be several meV off.", "The magnetic order is undecided, since the lowest states are too close to rank with confidence. One of them has a net moment of 1.2 μB per formula unit, and the values are for another. Spins are parallel out to 5.89 Å, and opposed in half of the Ce–Ce pairs at 7.86 Å and in all at 10.30 Å. The spins form alternating (110) layers, 7.3 Å apart.", "This is the lowest state found from five collinear starts. The list's distances and energies, per Ce, are from rougher runs with fewer k-points, on the structure relaxed from parallel spins. With the full k-points, and relaxed only where that promised a gain, this state lies 2.0 meV per Ce below parallel spins. Relaxing this order promised next to no gain, so its structure is the one to which the parallel start relaxed. The list leaves out the state without moments, which lies at +568."]}}